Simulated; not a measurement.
{"formula": "Pb5I2F8", "space_group": "R3m", "property": "surface energy and band edges", "of": {"face": "(0 0 0 1)", "terminations": ["half a plane of I, with Pb at 2.64 Å and F at 2.94 Å beneath it as cut", "half a plane of I, with Pb at 2.29 Å and F at 2.70 Å beneath it as cut"]}, "method": {"name": "r²SCAN+rVV10 on a slab", "program": "dft"}, "notes": ["The cut leaves half of one plane on each side, and a face that ends in a whole plane can have very different values.", "The cut breaks 19.0 Pb–I (3.36 to 3.61 Å) bonds per nm², for the two new faces together.", "The slab's two sides differ, so its energy and stress are their means, and any pair of numbers is in the order of the terminations.", "The slab is bare and stoichiometric. A learned potential (PET-OMat) chose its cut.", "The values leave out spin–orbit coupling.", "The remaining notes are on the crystal's structure and ground state.", "Without spin–orbit coupling, the gap in r²SCAN+rVV10 of a halide of Tl or Pb is typically about 10% too narrow.", "With spin–orbit coupling a gap in r²SCAN+rVV10 is usually too narrow, so it needn't be nearer the real one than the gap without."], "caution": "Some of these results are doubtful; see the notes after them.", "values": {"mean_surface_energy_J_per_m2": null, "ionisation_energy_eV": null, "electron_affinity_eV": null}, "structure": {"cell": {"a": 4.266, "c": 56.711}, "sites": [["Pb", "3a", 0, 0, 0], ["Pb", "3a", 0, 0, 0.0868], ["Pb", "3a", 0, 0, 0.2721], ["Pb", "3a", 0, 0, 0.4694], ["Pb", "3a", 0, 0, 0.5562], ["I", "3a", 0, 0, 0.7072], ["I", "3a", 0, 0, 0.8431], ["F", "3a", 0, 0, 0.1287], ["F", "3a", 0, 0, 0.2283], ["F", "3a", 0, 0, 0.3233], ["F", "3a", 0, 0, 0.4242], ["F", "3a", 0, 0, 0.5985], ["F", "3a", 0, 0, 0.7753], ["F", "3a", 0, 0, 0.9096], ["F", "3a", 0, 0, 0.9601]], "relaxed_in": "r²SCAN+rVV10", "starting_structure": "a calculated one from the Materials Project", "slab": {"atoms": 60, "thickness_A": 37.8, "surface_cell": {"a": 4.27, "b": 7.39, "gamma": 90.0}}}, "ground_state": {"method": "r²SCAN+rVV10", "program": "dft", "energy_above_hull_meV_per_atom": 48, "magnetic_order": "none"}, "notes_on_the_results": {"notes": ["Those differ slightly, which adds to the error of any difference between the runs, and can by itself fail a check.", "As cut, the slab has an electric field inside, from a polar cut or from charge that passes between its sides, and it wasn't relaxed. Another termination of this face needn't have one. Such a field tilts a slab's levels, and makes its energy depend on its thickness. So its figures are unreliable, and none is given as a value.", "The remaining notes are on the crystal's structure and ground state.", "The crystal's strongest bonds, judged by their lengths, formed layers before its relaxation, and now form a three-dimensional network."], "on_the_method": {"known_error": "None applies, since it gives no value."}}, "run_times": {"this_property": ["The learned potential PET-OMat, first guess at the structure, which DFT may not use (15 atoms): 13 s on 4 vCPUs (Intel Xeon).", "The learned potential PET-OMat, screening and relaxations of candidate slabs, 2 runs: 3.0 min (at most 200 atoms, 1 face) and 14 min (at most 128 atoms, 14 faces) on 16 vCPUs (Intel Xeon).", "r²SCAN+rVV10 single point (30 atoms, 25 k-points, cell with vacuum): 2.5 min on 4 vCPUs (AMD EPYC).", "r²SCAN+rVV10 single point (30 atoms, 169 k-points, cell with vacuum): 2.2 min on 16 vCPUs (Intel Xeon).", "r²SCAN+rVV10 single point (15 atoms, 50 k-points): 17 s on 4 vCPUs (AMD EPYC).", "r²SCAN+rVV10 single point, 5 runs: from 17 s (30 atoms, 30 k-points) to 4.7 min (60 atoms, 104 k-points, cell with vacuum) on 16 vCPUs, summing to 11 min.", "r²SCAN+rVV10 single point with band energies (15 atoms, 25 k-points, bands at 1 k-point): 9 s on 4 vCPUs (AMD EPYC).", "HSE06 single point with band energies (15 atoms, 25 k-points, bands at 3 k-points): 43 s on 16 vCPUs (Intel Xeon).", "Together these used 8.4 vCPU-hours.", "These runs were for 2 cuts of its faces together."]}}